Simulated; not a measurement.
{"formula": "TaRu2Au", "space_group": "P4/mmm", "property": "Bader charges", "method": {"name": "r²SCAN, with Bader's analysis of the density", "program": "our DFT code", "known_error": "In our tests on over 100 crystals, our DFT code's and VASP's mean charges of an element differed by 0.01 e in the median, and by about 0.3 e at most, in perchlorates, where our DFT code's match a calculation with all the electrons."}, "notes": ["A Bader charge is not an oxidation state: in a salt it's usually smaller, and in an alloy it also counts how the atoms share the space.", "Our own script averages the atoms' charges, and gives any maximum of the density on a bond between two like atoms of a non-metal or metalloid to those atoms.", "Electrons between the atoms, as in an electride, count as an atom's unless the density has a maximum there.", "The values leave out spin–orbit coupling."], "structure": {"cell": {"a": 4.02, "c": 3.746}, "sites": [["Ta", "1a", 0, 0, 0], ["Ru", "2e", 0, 0.5, 0.5], ["Au", "1c", 0.5, 0.5, 0]], "relaxed_in": "r²SCAN", "starting_structure": "a calculated one from the Alexandria database"}, "values": {"mean_charges_e": {"Ta": 1.52, "Ru": -0.33, "Au": -0.87}, "mean_basin_volumes_Å3": {"Ta": 12.4, "Ru": 15.3, "Au": 17.4}}, "ground_state": {"method": "r²SCAN", "program": "our DFT code", "energy_above_hull_meV_per_atom": 78, "magnetic_order": "none"}, "run_times": {"this_property": ["Our DFT code, r²SCAN single point with Bader charges (4 atoms, 3,528 k-points): 19 s on 4 vCPUs (AMD EPYC)."]}}